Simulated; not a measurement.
{"formula": "GdAlO3", "space_group": "Imma", "property": "orbital make-up of the electronic states", "method": {"name": "r²SCAN, with Löwdin's projections of the states", "program": "our DFT code", "known_error": "In our tests on 61 crystals, our DFT code and VASP agreed within 0.05 eV on a centre and 1 point on a share nine times in ten, but another choice of orbitals often changes a share by 10 to 60% of itself, and typically moves a centre by 0.1 eV, or by 0.3 for an early metal's d and 0.7 for a metal's p."}, "notes": ["Our DFT code projects the states on free atoms' orbitals, made orthogonal by Löwdin's method, and our own script averages over energy, so counts and shares are approximate.", "A shell's centre is the mean energy of the middle 80% of its filled states, over all its element's atoms, and its marks are the means around their 10% and 90% points. Its count includes its share of the bonds, so a formally empty shell has one too.", "What a shell has below the lowest energy that is counted, as in the 2s bands of N, O and F, is left out, so its count can be short.", "r²SCAN puts Gd's filled 4f states about 3 eV too high, and its empty ones too low.", "Energies are from the valence-band top, and states are counted down to −12 eV. A shell may have gaps between its marks, so its centre is a mean and needn't be a level. Weight in a distant band can pull a mark far out, and the centre too.", "The shares of the highest filled and the lowest empty state are means over any states that are degenerate with them. Those within 0.3 eV can differ, since a flatter band nearby can outweigh that state.", "The rest of the states lies in shells that aren't named, such as most elements' outer s, or in no orbital, as between the atoms. Most metals' empty p shells aren't projected on, so their neighbours' counts and shares take in part of that weight.", "The d shell of Gd is wide enough to take in part of the neighbours' states, so its weight in the filled states can be too high.", "These states are calculated without spin–orbit coupling, which would split Gd 4f.", "The remaining notes are on the crystal's structure and ground state.", "The gap in r²SCAN is typically 20 to 30% too narrow, by our tests.", "r²SCAN can choose the wrong magnetic order, or give one to a crystal that really has none."], "structure": {"cell": {"a": 5.238, "b": 7.44, "c": 5.287}, "sites": [["Gd", "4e", 0, 0.25, 0.4908], ["Al", "4a", 0, 0, 0], ["O", "4e", 0, 0.25, 0.9221], ["O", "8g", 0.25, 0.0424, 0.25]], "relaxed_in": "r²SCAN", "starting_structure": "a guess, made by putting other elements into another crystal's structure, and relaxing or resizing it with learned potentials"}, "values": {"filled_shells": {"Gd 5d": {"electrons_per_atom": 1.2, "centre_eV": -2.65, "lower_mark_eV": -4.8, "upper_mark_eV": -0.7}, "Gd 4f": {"electrons_per_atom": 7.1, "centre_eV": -2.52, "lower_mark_eV": -2.9, "upper_mark_eV": -2.0}, "Al 3p": {"electrons_per_atom": 0.6, "centre_eV": -3.9, "lower_mark_eV": -5.4, "upper_mark_eV": -1.9}, "O 2p": {"electrons_per_atom": 5.0, "centre_eV": -2.21, "lower_mark_eV": -4.8, "upper_mark_eV": -0.4}}, "shares_within_0.3_eV_of_the_valence_band_top_percent": {"O 2p": 92, "Gd 5d": 3, "Gd 4f": 2, "the rest": 2}, "shares_within_0.3_eV_of_the_conduction_band_bottom_percent": {"Gd 4f": 97, "Gd 5d": 1, "O 2p": 1, "the rest": 1}, "shares_of_the_highest_filled_state_percent": {"O 2p": 93, "Gd 5d": 4, "Gd 4f": 1, "the rest": 2}, "shares_of_the_lowest_empty_state_percent": {"Gd 4f": 93, "Gd 5d": 5, "O 2p": 1, "the rest": 1}}, "ground_state": {"method": "r²SCAN", "program": "our DFT code", "energy_above_hull_meV_per_atom": 10, "magnetic_order": "antiferromagnetic"}, "notes_on_the_results": {"notes": ["The remaining notes are on the crystal's structure and ground state.", "The crystal lies 10 meV per atom above another structure of this formula, a measured one (COD 2014561) in space group Pnma."]}, "run_times": {"this_property": ["Our DFT code, r²SCAN single point with density of states (10 atoms, 6×6×6 k-mesh, 13×13×13 k-mesh for the density of states, spin-polarised): 36 s on 16 vCPUs (AMD EPYC)."]}}